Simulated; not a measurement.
{"formula": "Cs2KInI4", "space_group": "P2/m", "property": "relaxed structure and formation energy", "method": {"name": "r²SCAN+rVV10", "program": "our DFT code"}, "notes": ["A learned potential took the relaxation's first steps, and DFT finished it. No distortion of lower symmetry was looked for, except any that an order of spins or orbitals brings, so the crystal may be unstable against one.", "The values with spin–orbit coupling rest on a further run, with no atom moved. All the others leave it out. In our tests on six compounds, our DFT code and VASP differed by 0.01 eV per atom on average in the coupling's effect on the formation energy.", "The hull is built from a list of measured and predicted phases of these elements, in the same method. Most of those were relaxed by a learned potential and then loosely by DFT, which in a few left the potential's cell as it was.", "A label such as Cs1 counts that element's sites, in the structure's order.", "The formation energy is relative to bcc Cs, bcc K, fcc In and solid I₂.", "Our list of phases has no other structure of this formula, so none was compared.", "The gap of a halide in r²SCAN+rVV10 is typically 25 to 35% too narrow, by our tests."], "values": {"formation_energy_eV_per_atom": -1.406, "energy_above_hull_meV_per_atom": 49, "cohesive_energy_eV_per_atom": 2.77, "band_gap_eV": 3.07, "gap_is_direct": false, "least_direct_gap_eV": 3.21, "density_g_per_cm3": 3.94, "volume_Å3_per_atom": 48.83, "magnetic_order": "none", "formation_energy_with_spin_orbit_eV_per_atom": -1.391, "band_gap_with_spin_orbit_eV": 3.0, "least_direct_gap_with_spin_orbit_eV": 3.12, "dimensions_of_bonding": 3, "is_polar": false, "nearest_neighbours_Å": {"In–I": 3.52, "K–I": 3.52, "Cs–I": 3.8}, "neighbours": {"Cs1": "6 I at 3.80 Å [CsI₆ octahedron, angles 85 to 95°]", "Cs2": "6 I at 3.80 Å [CsI₆ octahedron, angles 85 to 95°]", "K": "6 I (2 at 3.52 and 4 at 3.53 Å) [KI₆ octahedron, angles 86 to 94°]", "In": "6 I at 3.52 Å [InI₆ octahedron, angles 86 to 94°]", "I1": "1 In at 3.52 Å, 2 K at 3.53 Å and 3 Cs at 3.80 Å", "I2": "2 In at 3.52 Å, 1 K at 3.52 Å and 3 Cs at 3.80 Å"}, "lowest_mixture_of_other_formulas": [{"formula": "CsI", "space_group": "Pm-3m", "share_of_atoms": 0.5, "formation_energy_eV_per_atom": -1.802, "structure_is_from": "the Materials Project"}, {"formula": "InI", "space_group": "Cmcm", "share_of_atoms": 0.25, "formation_energy_eV_per_atom": -0.522, "structure_is_from": "the Materials Project"}, {"formula": "KI", "space_group": "Fm-3m", "share_of_atoms": 0.25, "formation_energy_eV_per_atom": -1.693, "structure_is_from": "the Materials Project"}], "energy_above_that_mixture_meV_per_atom": 49}, "structure": {"cell": {"a": 8.938, "b": 5.141, "c": 9, "beta": 109.16}, "sites": [["Cs", "1a", 0, 0, 0], ["Cs", "1e", 0.5, 0.5, 0], ["K", "1f", 0, 0.5, 0.5], ["In", "1g", 0.5, 0, 0.5], ["I", "2m", 0.2416, 0, 0.722], ["I", "2n", 0.2599, 0.5, 0.2783]], "relaxed_in": "r²SCAN+rVV10", "before_relaxation": {"source": "a calculated one from the Alexandria database", "space_group": "P2/m", "cell": {"a": 9.129, "b": 5.282, "c": 9.162, "beta": 109.42}, "sites": [["Cs", "1a", 0, 0, 0], ["Cs", "1e", 0.5, 0.5, 0], ["K", "1f", 0, 0.5, 0.5], ["In", "1g", 0.5, 0, 0.5], ["I", "2m", 0.2431, 0, 0.7243], ["I", "2n", 0.2607, 0.5, 0.277]]}}, "notes_on_the_results": {"notes": ["Through its 6 I, In shares edges with 2 In. That count leaves out Cs and K.", "No moments survive from a start with parallel spins.", "The band gap is indirect, from the zone-boundary point k = (0, 0.5, 0.5) to the zone-boundary point k = (0, 0, 0.5). The least direct gap lies at the zone-boundary point k = (0, 0, 0.5). Here k is in the reciprocal axes of the conventional cell."], "on_the_method": {"known_error": "On compounds with a large volume per atom in our tests, it missed measured formation enthalpies by 0.06 eV per atom and volumes by 1.7% on average. Its competing phases and elements may have used any of our builds. Put on one zero, their energies agreed within 0.13 meV per atom in nine of ten, but about one magnetic run in fifty ended in another state."}}, "run_times": {"relaxation_and_ground_state": ["The learned potential PET-MAD, first guess at the structure, which DFT may not use (8 atoms): 11 s on 4 vCPUs (AMD EPYC).", "Our DFT code, r²SCAN+rVV10 single point, 2 runs (8 atoms): 9 s (16 k-points) and 25 s (32 k-points, spin-polarised) on 4 vCPUs (Intel Xeon).", "Our DFT code, r²SCAN+rVV10 relaxation, 2 runs (8 atoms): 8 s (96 k-points, 2 steps) and 10 s (32 k-points, 5 steps) on 16 vCPUs (Intel Xeon).", "Our DFT code, r²SCAN+rVV10 single point with band energies (8 atoms, 32 k-points, bands at 48 k-points): 8 s on 16 vCPUs (Intel Xeon).", "Our DFT code, r²SCAN+rVV10 single point with band energies (8 atoms, 32 k-points, bands at 37 k-points): 16 s on 4 vCPUs (Intel Xeon).", "Our DFT code, r²SCAN+rVV10+SOC single point with band energies (8 atoms, 16 k-points, bands at 11 k-points): 16 s on 16 vCPUs (Intel Xeon).", "Together these used 15 vCPU-minutes."]}}